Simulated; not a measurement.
{"formula": "Cs2CrO4", "space_group": "Pnma", "property": "refractive index and optical absorption", "method": {"name": "r²SCAN by independent particles, moved to HSE06's gap, without excitons, local fields, phonons or spin–orbit coupling", "program": "dft", "known_error": "In our tests on 54 crystals with direct gaps over 1.2 eV, it missed the refractive index measured below the gap by 3% on average, while Abbe numbers were about a quarter too high, and absorption near the edge was often only half the measured."}, "notes": ["The chromate ion also absorbs light below this gap, by an excitation within the ion, so the gap is no edge of absorption. The onsets and the Abbe number are then too high, and the index too low.", "The onsets share the error of HSE06's gap. We have no test on chromates, and in our tests on 35 oxides of other early transition metals with wide gaps, HSE06 lay 1.0 eV above the measured edge of absorption on average.", "The remaining notes are on the crystal's structure and ground state.", "In a chromate or an alkali metal's vanadate, the gap in r²SCAN can be too wide, as four were by 15 to 23% in our tests."], "values": {"refractive_index_at_long_wavelengths": 1.82, "electronic_permittivity": 3.32, "refractive_index_at_589_nm": 1.87, "refractive_index_at_589_nm_by_polarisation": {"along a": 1.87, "along b": 1.87, "along c": 1.86}, "birefringence_at_long_wavelengths": 0.009, "birefringence_at_589_nm": 0.011, "abbe_number": 24, "onset_of_direct_absorption_at_1_per_μm_eV": 4.68, "onset_above_band_gap_eV": 0.02, "onset_of_direct_absorption_at_10_per_μm_eV": 4.71, "direct_absorption_at_589_nm_per_μm": 0, "efficiency_of_an_ideal_solar_cell_0.5_μm_thick_by_direct_absorption_percent": 0.0}, "measured": ["Measured: refractive index 1.762 (powder, at 589 nm, greatest principal value, grain immersion in white light).", "Measured: refractive index 1.75 (powder, at 589 nm, least principal value, grain immersion in white light).", "Measured: refractive index 1.753 (powder, at 589 nm, middle principal value, grain immersion in white light)."], "structure": {"cell": {"a": 8.452, "b": 6.295, "c": 11.216}, "sites": [["Cs", "4c", 0.0153, 0.25, 0.1949], ["Cs", "4c", 0.3315, 0.25, 0.9101], ["Cr", "4c", 0.2647, 0.25, 0.5799], ["O", "4c", 0.208, 0.25, 0.4393], ["O", "4c", 0.4583, 0.25, 0.5876], ["O", "8d", 0.1948, 0.0361, 0.6455]], "relaxed_in": "r²SCAN", "starting_structure": "a measured one from the Crystallography Open Database"}, "ground_state": {"method": "r²SCAN", "program": "dft", "energy_above_hull_meV_per_atom": 0, "magnetic_order": "none"}, "notes_on_the_results": {"notes": ["Every transition is moved up by 1.17 eV, which makes the least direct gap 4.68 eV, as in HSE06. The band gap in HSE06 is 4.66 eV, and without phonons nothing is absorbed between the two.", "The transition across r²SCAN's least direct gap, at Γ, is forbidden or nearly so: its Kane energy 2|p|²/m is under 0.01 eV. The first transition at that point whose mean Kane energy is 1 eV or more lies 0.28 eV higher. But absorption is strong just above that gap, so the transition across the least direct gap doesn't describe the edge.", "The polarisations' onsets lie close together: their spread, from where one reaches 1 per μm to where all do, is 0.01 eV.", "Up to 12 eV, the mean ε₂, smoothed, has 7 peaks, of which the lowest in energy and the most prominent are 7.3 at 5.0 eV, 3.9 at 6.7 eV, 6.4 at 8.4 eV and 4.4 at 9.6 eV."]}, "run_times": {"this_property": ["HSE06 single point with band energies (28 atoms, 12 k-points, bands at 9 k-points): 52 s on 16 vCPUs (AMD EPYC).", "r²SCAN single point with independent-particle optics, 2 runs (28 atoms, 36 k-points): 53 s (1 k-point for the optics, 79 empty bands) and 17 min (133 empty bands) on 4 vCPUs (AMD EPYC).", "Together these used 84 vCPU-minutes."]}}